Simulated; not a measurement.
{"formula": "FrPuSbO6", "space_group": "C2/m", "property": "effective masses", "method": {"name": "r²SCAN without spin–orbit coupling or phonons, as the bare bands' conductivity masses, averaged over each edge's carriers at 300 K", "program": "The DFT code and BoltzTraP2 26.3.1"}, "notes": ["A carrier's mass is the harmonic mean over directions.", "The distance to the next band is the least at one k-point, among the states within 0.1 eV of the edge.", "A density-of-states mass is that of one band with both spins which would hold as many carriers.", "The moments are held in their order, which a real crystal may have lost at 300 K. Another order, even of nearly the same energy, can halve or double a heavy mass.", "In reality an actinide's 5f bands are much changed by spin–orbit coupling and by correlation, which are left out, so the figures for any edge that is made of them are only a rough guide.", "Coordinates of k are in the reciprocal axes of the conventional cell.", "The remaining notes are on the crystal's structure and ground state.", "Nearly all the compounds of Fr from which the hull is built are copies of like elements' compounds, so a missing competing phase is likelier than usual.", "A partly filled 5f shell has several states in r²SCAN, and a calculation can end in one that is up to 0.1 eV per atom above the lowest, with another gap and another ranking of the magnetic orders. An order of the 5f electrons can distort a crystal far more here than it really does: in our tests it strained a cubic one by 3.5%.", "r²SCAN puts the filled 5f levels of plutonium too high and the empty ones too low, so the real gap may be much wider than r²SCAN's, as it was by 1.5 to 2 eV in our tests of three dioxides.", "r²SCAN can choose the wrong magnetic order, or give one to a crystal that really has none."], "caution": "Some of these results are doubtful; see the notes after them.", "structure": {"cell": {"a": 13.303, "b": 7.317, "c": 7.824, "beta": 125.83}, "sites": [["Fr", "4i", 0.3819, 0, 0.6265], ["Pu", "2a", 0, 0, 0], ["Pu", "2c", 0, 0, 0.5], ["Sb", "4e", 0.25, 0.25, 0], ["O", "4i", 0.0685, 0, 0.3357], ["O", "4i", 0.3162, 0, 0.0638], ["O", "8j", 0.121, 0.1907, 0.0528], ["O", "8j", 0.1318, 0.1996, 0.6983]], "relaxed_in": "r²SCAN", "starting_structure": "a guess, made by putting other elements into another crystal's structure, with its cell estimated from like compounds, by learned potentials and a fit to DFT's volumes"}, "values": {"electron_mass_mₑ": 1.5, "electron_masses_by_direction_mₑ": {"at 3° from c": 1.1, "along b": 1.7, "at 3° from the normal to the bc plane": 2.0}, "electron_density_of_states_mass_mₑ": 0.91, "effective_density_of_conduction_states_at_300_K_per_cm3": 2.2e+19, "conduction_bottom_at": "zone-boundary point k = (1, 0, 0)", "distance_to_the_next_conduction_band_of_its_spin_eV": 0.19, "distance_to_the_conduction_bottom_of_the_other_spin_eV": 0.72, "hole_mass_mₑ": 8.8, "hole_masses_by_direction_mₑ": {"at 4° from the normal to the ab plane": 5.4, "at 4° from a": 11, "along b": 16}, "hole_density_of_states_mass_mₑ": 3.9, "effective_density_of_valence_states_at_300_K_per_cm3": 1.9e+20, "valence_top_at": "zone-boundary point k = (0, 0, 0.5)", "distance_to_the_next_valence_band_of_its_spin_eV": 0.48, "distance_to_the_valence_top_of_the_other_spin_eV": 0.83}, "ground_state": {"method": "r²SCAN", "program": "dft", "energy_above_hull_meV_per_atom": 20, "magnetic_order": "ferromagnetic", "kind_of_order_is_decided_in_this_method": false}, "notes_on_the_results": {"notes": ["The gap of these bands, 0.35 eV, is well under HSE06's, 1.88, so their edges may be other states than the real ones, or have other shapes.", "The remaining notes are on the crystal's structure and ground state.", "The crystal's relaxation began in space group Imma with 18 atoms in the primitive cell, and didn't keep that symmetry.", "The ground state's moments on plutonium are the spins alone, without the orbital moments that spin–orbit coupling brings. The real moments on plutonium, and their order, may be quite different, or they may vanish.", "The magnetic order is undecided, since an order that lay near or below parallel spins in rougher runs has no final run on this structure."], "on_the_method": {"known_error": "We have no test on magnets or on bands as narrow as its holes', whose masses depend strongly on the functional, and whose real carriers often hop as small polarons."}}, "run_times": {"this_property": ["r²SCAN single point with band energies, 5 runs (18 atoms, 5×5×5 k-mesh, spin-polarised): from 2.6 min (bands at 56 k-points) to 4.3 min (bands at 251 k-points) on 16 vCPUs, summing to 16 min.", "BoltzTraP2, band interpolation and Boltzmann transport (18 atoms, 5 bands, 403 irreducible k-points): 5 s on 4 vCPUs (Intel Xeon).", "Together these used 4.4 vCPU-hours."]}}